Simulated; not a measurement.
{"series": "Loss of H from SnHₙF₄₋ₙ as a radical, in the gas", "what_changes": "the number of H ligands, n", "about": "These values are gathered from the members' own records, and the series may have further members that aren't given here. A pair of members is compared in the methods that have both. The methods disagree on it if two put it in opposite orders, each by more than any stated margin, and it's otherwise too close to tell if one is within that margin. Signs are counted likewise. A percentage is null where the mean size is within the margin. Agreement between methods doesn't show that they're right.", "quantities": [{"quantity": "the reaction's enthalpy at 298 K, in kJ/mol", "methods_and_checks": ["Single points, in Gaussian bases, on PBE0-D3(BJ) structures, with shared vibrational and spin–orbit terms. CCSD(T) is in a triple-zeta basis, with MP2's correction to quadruple zeta. A member may never have been made. The check that follows covers only the members that are marked as within it. On 36 measured main-group bond enthalpies (nearly all to H, halogens or alkyls, and none of them to Ga or In), ωB97M-V is off by a mean of 10 kJ/mol (3.1%), and passes the marks that were set beforehand."], "members": [{"member": "SnH2F2", "note": "It's within the check.", "ωB97M-V": 305.2, "PBE0-D3(BJ)": 292.8, "r²SCAN-D4": 290.7, "ωB97M(2)": 307.4, "CCSD(T)": 311.4}, {"member": "SnH3F", "note": "It's within the check.", "ωB97M-V": 313.5, "PBE0-D3(BJ)": 302.2, "r²SCAN-D4": 301.7, "ωB97M(2)": 316.4, "CCSD(T)": 318.2}], "agreement": {"margin": 4.0, "all methods": {"on_each_member's_sign": {"agree": 2, "disagree": 0}, "on_each_pair's_order": {"agree": 1, "disagree": 0}}, "PBE0-D3(BJ) against ωB97M-V": {"on_each_member's_sign": {"agree": 2, "disagree": 0}, "on_each_pair's_order": {"agree": 1, "disagree": 0}, "mean_difference": -11.8, "mean_absolute_difference_as_percent_of_the_mean_size": 3.8, "mean_absolute_difference_in_changes_between_members_as_percent_of_their_mean_size": 13.3}, "r²SCAN-D4 against ωB97M-V": {"on_each_member's_sign": {"agree": 2, "disagree": 0}, "on_each_pair's_order": {"agree": 1, "disagree": 0}, "mean_difference": -13.2, "mean_absolute_difference_as_percent_of_the_mean_size": 4.3, "mean_absolute_difference_in_changes_between_members_as_percent_of_their_mean_size": 32.5}, "ωB97M(2) against ωB97M-V": {"on_each_member's_sign": {"agree": 2, "disagree": 0}, "on_each_pair's_order": {"agree": 1, "disagree": 0}, "mean_difference": 2.55, "mean_absolute_difference_as_percent_of_the_mean_size": 0.8, "mean_absolute_difference_in_changes_between_members_as_percent_of_their_mean_size": 8.4}, "CCSD(T) against ωB97M-V": {"on_each_member's_sign": {"agree": 2, "disagree": 0}, "on_each_pair's_order": {"agree": 1, "disagree": 0}, "mean_difference": 5.45, "mean_absolute_difference_as_percent_of_the_mean_size": 1.8, "mean_absolute_difference_in_changes_between_members_as_percent_of_their_mean_size": 18.1}}}, {"quantity": "the length of the bond that breaks, in Å", "methods_and_checks": ["Relaxed in PBE0-D3(BJ), in the DFT code. On 33 measured gas-phase bond lengths, PBE0-D3(BJ) is off by a mean of 0.009 Å (0.5%), and passes the marks that were set beforehand."], "members": [{"member": "SnH2F2", "PBE0-D3(BJ)": 1.695}, {"member": "SnH3F", "PBE0-D3(BJ)": 1.703}]}]}